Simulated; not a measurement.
{"formula": "Si2SeS3", "space_group": "Cm", "property": "vacancy", "of": {"defect": "S vacancy", "site": ["S", "2a", 0.1181, 0, 0.9115], "charge": 0}, "method": {"name": "r²SCAN+rVV10 supercell, relaxed in a fixed cell", "program": "dft", "known_error": "In 25 pure metals the vacancy's energy was 0.3 eV from the measured one on average and up to 1.1 eV off, and five vacancies other than O's in compounds with a gap were 0.2 to 1.1 eV too low; no alloy or metallic compound was checked, and of magnetic compounds only two oxides, whose O vacancies were 0.3 and 0.9 eV too high."}, "notes": ["It is in a supercell of 60 atoms that repeats every 11.2 Å.", "In the compound the chemical potential of S is at most its element's, and wherever it is lower, the vacancy costs less by as much.", "Only the neutral defect was calculated, though in a crystal with a gap a charged one may cost less.", "An element's sites are numbered in the order in which the structure lists them.", "The remaining notes are on the crystal's structure and ground state.", "The gap in r²SCAN+rVV10 is typically 20 to 30% too narrow, by our tests."], "values": {"formation_energy_with_its_atom_put_in_its_element_eV": 2.45, "the_same_with_no_atom_moved_eV": 3.34, "element_as": "orthorhombic S₈ (space group Fddd)", "change_of_net_moment_muB": 0.0}, "structure": {"cell": {"a": 11.173, "b": 5.597, "c": 5.618, "beta": 119.97}, "sites": [["Si", "4b", 0, 0.2472, 0], ["Se", "2a", 0.3722, 0, 0.6461], ["S", "2a", 0.1181, 0, 0.9115], ["S", "2a", 0.6164, 0, 0.3186], ["S", "2a", 0.8865, 0, 0.1012]], "relaxed_in": "r²SCAN+rVV10", "starting_structure": "a calculated one from the Open Quantum Materials Database"}, "ground_state": {"method": "r²SCAN+rVV10", "program": "dft", "energy_above_hull_meV_per_atom": 13, "magnetic_order": "none"}, "notes_on_the_results": {"notes": ["Of the sites that DFT relaxed, the cheapest is S1.", "Relaxing moves the nearest atoms: 2 Si by 0.06 Å outwards. The only distance that shortens by 0.4 Å or more, to under 3.6 Å, is Si–Si, from 2.77 to 2.29 Å.", "The crystal's gap in r²SCAN+rVV10 is 2.79 eV, and the vacancy leaves no level deep in it, and no free electrons or holes. Its filled levels lie in the valence band or near it, so any electrons that it frees lie that low, which doesn't rule out a deep donor.", "A learned potential (PET-OMat) gave DFT its first guesses, and found no other low minimum by pushing the atoms around this vacancy. From the undistorted crystal, DFT reached the same energy. Also relaxed: S3, 0.07 eV higher (its largest move is S's 0.43 Å and its shortest new contact is Si–Si at 2.29 Å); S2, 0.10 eV higher (its largest move is Se's 0.40 Å and its shortest new contact is Si–Si at 2.31 Å)."]}, "run_times": {"this_property": ["The learned potential PET-OMat, relaxations of a supercell with a vacancy (59 atoms, 3 defect positions): 51 s on 16 vCPUs (AMD EPYC).", "r²SCAN+rVV10 relaxation in a fixed cell, 7 runs (5 k-points): from 13 s (59 atoms, 6 steps) to 26 s (59 atoms, 9 steps) on 16 vCPUs, summing to 2.1 min.", "r²SCAN+rVV10 single point, 18 runs (59 atoms): from 11 s (12 k-points) to 53 s (5 k-points, spin-polarised) on 16 vCPUs, summing to 7.4 min.", "r²SCAN+rVV10 single point, 2 runs (6 atoms): 9 s (50 k-points) and 13 s (120 k-points) on 4 vCPUs (Intel Xeon).", "Together these used 2.8 vCPU-hours.", "Its runs, timed or not, include those on the perfect crystal, but not any shared ones behind its element's energy."]}}